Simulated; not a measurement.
{"formula": "KNaBeCl4", "space_group": "P2_1/m", "property": "effective masses", "method": {"name": "r²SCAN+rVV10 without spin–orbit coupling or phonons, as the bare bands' conductivity masses, averaged over each edge's carriers at 300 K", "program": "The DFT code and BoltzTraP2 26.3.1", "known_error": "We have no test on bands as narrow as its holes', whose masses depend strongly on the functional, and whose real carriers often hop as small polarons, while in our tests the electrons' masses of 12 semiconductors were 8% off HSE06's."}, "notes": ["A carrier's mass is the harmonic mean over directions.", "The distance to the next band is the least at one k-point, among the states within 0.1 eV of the edge.", "The remaining notes are on the crystal's structure and ground state.", "The gap of a halide in r²SCAN+rVV10 is typically 25 to 35% too narrow, by our tests."], "structure": {"cell": {"a": 6.302, "b": 6.659, "c": 8.217, "beta": 108.56}, "sites": [["K", "2e", 0.2243, 0.25, 0.4297], ["Na", "2e", 0.2799, 0.25, 0.9518], ["Be", "2e", 0.7133, 0.25, 0.8131], ["Cl", "2e", 0.9008, 0.25, 0.6519], ["Cl", "2e", 0.9069, 0.25, 0.0599], ["Cl", "4f", 0.4936, 0.5079, 0.2346]], "relaxed_in": "r²SCAN+rVV10", "starting_structure": "a calculated one from the Alexandria database"}, "values": {"electron_mass_mₑ": 0.44, "electron_masses_by_direction_mₑ": {"at 12° from c": 0.41, "at 12° from the normal to the bc plane": 0.44, "along b": 0.45}, "electron_density_of_states_mass_mₑ": 0.43, "effective_density_of_conduction_states_at_300_K_per_cm3": 7.1e+18, "conduction_bottom_at": "Γ", "distance_to_the_next_conduction_band_eV": 1.34, "hole_mass_mₑ": 3.2, "hole_masses_by_direction_mₑ": {"along b": 1.2, "at 6° from [101]": 9.5, "at 10° from [10−1]": 32}, "hole_density_of_states_mass_mₑ": 4.3, "effective_density_of_valence_states_at_300_K_per_cm3": 2.2e+20, "valence_top_at": "Γ", "distance_to_the_next_valence_band_eV": 0.13}, "ground_state": {"method": "r²SCAN+rVV10", "program": "dft", "energy_above_hull_meV_per_atom": 2, "magnetic_order": "none"}, "run_times": {"this_property": ["r²SCAN+rVV10 single point with band energies, 6 runs (14 atoms, 30 k-points): from 7 s (bands at 53 k-points) to 17 s (bands at 320 k-points) on 16 vCPUs (AMD EPYC), summing to 68 s.", "BoltzTraP2, band interpolation and Boltzmann transport (14 atoms, 7 bands, 594 irreducible k-points): 20 s on 4 vCPUs (Intel Xeon).", "Together these used 19 vCPU-minutes."]}}